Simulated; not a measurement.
{"title": "Infrared bands before and after a step. Neutral ligand's displacement, on α-cristobalite SiO₂(101) with 4.9 single silanols per nm²: a surface O displaces CO from Mo(CO)₆", "sort": "neutral ligand's displacement", "process": "Steps of this sort occur in a precursor's half-cycle of atomic layer deposition. These molecules and this surface are one of many combinations that were calculated for comparison, and need not be a working process.", "equation": "Mo(CO)₆ → Mo(CO)₅* + CO", "notation": "A star marks what is bound to the surface. CO is carbonyl.", "surface": "α-cristobalite SiO₂(101) with 4.9 single silanols per nm²", "molecules": ["Mo(CO)₆, hexacarbonylmolybdenum", "CO, carbon monoxide"], "series": [{"series": "on several surfaces: a surface X displaces CO from Mo(CO)₆", "what_changes": "the surface", "here": "α-cristobalite SiO₂(101) with 4.9 single silanols per nm²"}, {"series": "on α-cristobalite SiO₂(101) with 4.9 single silanols per nm²: a surface O displaces CO from M(CO)₆", "what_changes": "the central atom M", "here": "Mo"}], "method": {"structures": "The slab was cut from the bulk crystal, with two sheets of tetrahedra. Its lowest layers are held at the bulk's places, and their cut bonds are capped with H. Its top was annealed with the learned potential PET-MAD-S 1.6, and r²SCAN+rVV10 then chose among several forms. The cell has r²SCAN+rVV10's own lattice constants. A learned potential (or in a few steps a rule) proposed the step's product, and r²SCAN+rVV10 in our DFT code relaxed it and the surface before the step. Lower forms may exist. The periodic cell is 12.86 by 12.86 Å at 99°, with about 10 Å of vacuum along z. For this record each method relaxed all but the 40 held atoms again, in that same cell, by our quasi-Newton optimiser on VASP's forces, to 0.015 eV/Å unless a doubt says otherwise.", "dft": "Plane-wave PAW DFT in VASP 6.6.1, with a cutoff of 520 eV, the Γ point alone, Gaussian smearing of 0.01 eV, a dipole correction, and no spin unless a note says so. A value is r²SCAN+rVV10's unless it names another method.", "vibrations": "Each method's force constants are from central differences of its forces, at ±0.03 Å, or ±0.015 Å for an H on C, N, O, F or another H. Only the atoms whose positions are listed move: the added and the reacting groups, some other groups whose bond to H the step stretches, shortens or turns, and some of the atoms that hold them. The others are held in place, and atoms that a translation of the slab relates share their constants.", "bands": "A band gathers nearby modes with one assignment, and gives their summed intensity and their mean wavenumber, weighted by the intensities of r²SCAN+rVV10's modes. Another method's modes, and those with every moving H replaced by D, are matched by overlap, and left out where that is poor. Modes under 300 cm⁻¹ aren't given, nor the slab's own, nor most that are dark because like groups move out of phase. A band's coupling is the kinetic energy that the held neighbours would have as free masses, as a share of its own. It's stated from 4%, where the band is less sure, and the band is left out from 8%, or from 30% for a ligand's own motion. Some that are given still lie among the slab's own phonons, and would mix with them.", "assignments": "Our code makes the assignments, by each bond's share of the potential energy and the bends' kinetic energies. Shares are rough for bends, and for bonds in a ring or a bridge, so a name with a share under half is unsure too. “On” lists a group's bonded neighbours, and a dash says nothing of a bond's order. Symmetric and antisymmetric compare a bridge's bonds to like atoms, and otherwise the like bonds of the atom that is named first. A skeletal bend changes the directions of the named atom's bonds to heavy atoms. Its share is scaled down above 1100 cm⁻¹, where such motion is mostly recoil. A group is called hydrogen-bonded if its H points towards a C, N, O or F within 2.2 Å, and weakly so within 2.6 Å. Those limits are 2.3 and 2.9 Å for a heavier chalcogen or halogen, and 1.8 and 2.05 Å for a hydride. A force constant is the Cartesian one between the bond's two atoms, along the bond, and not a valence one.", "intensities": "An intensity is the usual double-harmonic one, per mole of cells, for only the named directions of the field. The normal one is from the slope of the whole cell's dipole, so it includes the slab's screening, and is that for a field in the vacuum. That slope is found from the forces in fields of ±0.1 V/Å in PBEsol, and otherwise from the displacements. The in-plane one sums both directions, from PBEsol's Born charges by perturbation theory, with no dipole correction. These are rough on so few k-points, and what their sum misses zero by is taken off the slab's own heavy atoms.", "anharmonicity": "“With anharmonicity” is an estimate for stretches of H, which takes each bond as a Morse oscillator whose exponent is from DFT's forces at ±0.06 Å, with one exponent for all of a carbon's H. It's rough for hydrogen-bonded groups."}, "known_errors": ["Against 27 measured bands of groups on oxides and nitrides, mostly as powders or films, r²SCAN+rVV10's wavenumbers (with anharmonicity for stretches of H, and otherwise harmonic) are a median 1.5% off, or 27 cm⁻¹, with 11 too high. 25 are within 6%, and the worst is 9% off. Of 24 differences of 20 cm⁻¹ or more between like bands, 19 have the right sign, and their median error is 60%. 2 more measured bands couldn't be matched with a calculated one. 1 hadn't finished, and couldn't turn the verdict. That missed our marks, which were a median of 2.5%, nine in ten within 6%, four signs in five, and differences to 50%.", "Intensities weren't checked on surfaces. In 21 measured bands of 8 small gases, r²SCAN+rVV10's are a median 18% off, and lie between 0.7 and 1.6 times the measured ones, which are themselves unsure by 10 to 20%.", "The former's intensities of over 10 km/mol changed by a median of under 1% (at most 87%).", "The former's intensities of over 10 km/mol changed by a median 3% (at most 25%).", "Wavenumbers are unscaled, and are for this one structure at rest, with its periodic images moving in phase. Overtones, Fermi resonances, line widths, temperature, other conformers and sites, and coupling to groups that are held are all left out."], "before_the_step": {"moving_atoms": "Si₄H₄O₄", "modes_given": "12 of 36", "bands": [{"assignment": "O–H stretch of weakly hydrogen-bonded OH on Si", "at": "O106 O107", "modes": 2, "harmonic_per_cm": {"r²SCAN+rVV10": 3773, "rev-vdW-DF2": 3621, "PBEsol": 3586}, "with_anharmonicity_per_cm": 3582, "harmonic_with_D_per_cm": 2748, "bond_Å": {"r²SCAN+rVV10": 0.964, "rev-vdW-DF2": 0.976, "PBEsol": 0.979}, "force_constant_eV_per_Å2": 48.9, "hydrogen_bond": "2.55 Å from H to O"}, {"assignment": "O–H stretch of weakly hydrogen-bonded OH on Si", "at": "O98 O100", "modes": 2, "harmonic_per_cm": {"r²SCAN+rVV10": 3697, "rev-vdW-DF2": 3539, "PBEsol": 3492}, "with_anharmonicity_per_cm": 3499, "harmonic_with_D_per_cm": 2693, "bond_Å": {"r²SCAN+rVV10": 0.968, "rev-vdW-DF2": 0.981, "PBEsol": 0.985}, "force_constant_eV_per_Å2": 47.1, "hydrogen_bond": "2.30 Å from H to O"}, {"assignment": "bend of OH on Si", "at": "O98 O100", "share_percent": 62, "mixed_with": "Si–O stretch of OH on Si (20%); motion of the slab's own bonds (17%)", "modes": 2, "harmonic_per_cm": {"r²SCAN+rVV10": 982, "rev-vdW-DF2": 975, "PBEsol": 990}}, {"assignment": "Si–O stretch of OH on Si", "at": "O98 O100 O106 O107", "share_percent": 55, "mixed_with": "bend of OH on Si (26%); motion of the slab's own bonds (19%)", "modes": 6, "harmonic_per_cm": {"r²SCAN+rVV10": 916, "rev-vdW-DF2": 893, "PBEsol": 905}, "range_per_cm": [890, 956], "by_field_per_cm": {"normal": 919, "in_plane": 914}, "harmonic_with_D_per_cm": 884, "bond_Å": {"r²SCAN+rVV10": 1.63, "rev-vdW-DF2": 1.645, "PBEsol": 1.641}, "force_constant_eV_per_Å2": 26.3}], "strongest_left_out_for_their_coupling": ["torsion of OH on Si"], "agreement": "rev-vdW-DF2's wavenumbers lie a mean 2.9% below r²SCAN+rVV10's, and it agrees on the order of 2 of 2 pairs of bands 20 to 200 cm⁻¹ apart. PBEsol's wavenumbers lie a mean 2.7% below r²SCAN+rVV10's, and it agrees on the order of 2 of 2 pairs of bands 20 to 200 cm⁻¹ apart.", "positions_Å": "Si74 1.21 10.66 11.13; Si76 -2.52 13.84 11.13; Si82 1.27 15.45 11.49; Si83 -4.14 9.10 11.49; O98 1.45 11.35 12.60; O100 -2.28 14.52 12.60; H102 2.36 11.31 12.93; H104 -1.37 14.48 12.93; O106 0.92 14.72 12.91; O107 -4.49 8.37 12.91; H110 1.30 13.85 13.07; H111 -4.10 7.50 13.07"}, "after_the_step": {"moving_atoms": "MoSi₄C₅H₄O₉", "modes_given": "32 of 69", "bands": [{"assignment": "O–H stretch of OH on Si", "at": "O106", "modes": 1, "harmonic_per_cm": {"r²SCAN+rVV10": 3847, "rev-vdW-DF2": 3715, "PBEsol": 3744}, "with_anharmonicity_per_cm": 3661, "harmonic_with_D_per_cm": 2802, "bond_Å": {"r²SCAN+rVV10": 0.96, "rev-vdW-DF2": 0.97, "PBEsol": 0.97}, "force_constant_eV_per_Å2": 50.7}, {"assignment": "O–H stretch of weakly hydrogen-bonded OH on Si", "at": "O107", "modes": 1, "harmonic_per_cm": {"r²SCAN+rVV10": 3807, "rev-vdW-DF2": 3678, "PBEsol": 3698}, "with_anharmonicity_per_cm": 3621, "harmonic_with_D_per_cm": 2772, "bond_Å": {"r²SCAN+rVV10": 0.962, "rev-vdW-DF2": 0.973, "PBEsol": 0.973}, "force_constant_eV_per_Å2": 49.4, "hydrogen_bond": "2.44 Å from H to O"}, {"assignment": "O–H stretch of hydrogen-bonded OH on Si", "at": "O100", "modes": 1, "harmonic_per_cm": {"r²SCAN+rVV10": 3715, "rev-vdW-DF2": 3568, "PBEsol": 3496}, "with_anharmonicity_per_cm": 3513, "harmonic_with_D_per_cm": 2706, "bond_Å": {"r²SCAN+rVV10": 0.966, "rev-vdW-DF2": 0.978, "PBEsol": 0.983}, "force_constant_eV_per_Å2": 47.0, "hydrogen_bond": "1.93 Å from H to O"}, {"assignment": "O–H stretch of hydrogen-bonded OH on Mo and Si", "at": "O98", "modes": 1, "harmonic_per_cm": {"r²SCAN+rVV10": 3531, "rev-vdW-DF2": 3341, "PBEsol": 3267}, "with_anharmonicity_per_cm": 3311, "harmonic_with_D_per_cm": 2572, "normal_intensity_km_per_mol": {"r²SCAN+rVV10": 1.6, "rev-vdW-DF2": 3.3, "PBEsol": 8.0}, "bond_Å": {"r²SCAN+rVV10": 0.977, "rev-vdW-DF2": 0.991, "PBEsol": 0.996}, "force_constant_eV_per_Å2": 43.2, "hydrogen_bond": "2.07 Å from H to O"}, {"assignment": "C–O stretch of CO on Mo", "at": "O117 O119 O121 O123 O125", "modes": 1, "harmonic_per_cm": {"r²SCAN+rVV10": 2137, "rev-vdW-DF2": 2075, "PBEsol": 2096}, "harmonic_with_D_per_cm": 2137, "bond_Å": {"r²SCAN+rVV10": 1.149, "rev-vdW-DF2": 1.158, "PBEsol": 1.156}, "force_constant_eV_per_Å2": 101.3}, {"assignment": "C–O stretch of CO on Mo", "at": "O117 O119 O121 O123 O125", "modes": 4, "harmonic_per_cm": {"r²SCAN+rVV10": 1997, "rev-vdW-DF2": 1941, "PBEsol": 1962}, "range_per_cm": [1973, 2053], "by_field_per_cm": {"normal": 2006, "in_plane": 1996}, "harmonic_with_D_per_cm": 1997, "bond_Å": {"r²SCAN+rVV10": 1.15, "rev-vdW-DF2": 1.159, "PBEsol": 1.158}, "force_constant_eV_per_Å2": 99.8}, {"assignment": "bend of OH on Mo and Si", "at": "O98", "modes": 1, "harmonic_per_cm": {"r²SCAN+rVV10": 1129, "rev-vdW-DF2": 1129, "PBEsol": 1139}, "harmonic_with_D_per_cm": 834}, {"assignment": "bend of OH on Si", "at": "O100", "share_percent": 55, "mixed_with": "Si–O stretch of OH on Si (27%); motion of the slab's own bonds (18%)", "modes": 1, "harmonic_per_cm": {"r²SCAN+rVV10": 975, "rev-vdW-DF2": 963, "PBEsol": 982}}, {"assignment": "Si–O stretch of OH on Si", "at": "O100 O106 O107", "share_percent": 73, "mixed_with": "motion of the slab's own bonds (18%)", "modes": 3, "harmonic_per_cm": {"r²SCAN+rVV10": 937, "rev-vdW-DF2": 908, "PBEsol": 920}, "range_per_cm": [926, 967], "by_field_per_cm": {"normal": 951, "in_plane": 928}, "harmonic_with_D_per_cm": 934, "bond_Å": {"r²SCAN+rVV10": 1.622, "rev-vdW-DF2": 1.635, "PBEsol": 1.631}, "force_constant_eV_per_Å2": 27.8}, {"assignment": "Si–O stretch of OH on Mo and Si", "at": "O98", "share_percent": 45, "mixed_with": "bend of OH on Si (23%); motion of the slab's own bonds (18%)", "modes": 2, "harmonic_per_cm": {"r²SCAN+rVV10": 887, "rev-vdW-DF2": 864, "PBEsol": 868}, "range_per_cm": [883, 889], "bond_Å": {"r²SCAN+rVV10": 1.651, "rev-vdW-DF2": 1.665, "PBEsol": 1.661}, "force_constant_eV_per_Å2": 22.3}, {"assignment": "bend of OH on Si", "at": "O106", "share_percent": 66, "mixed_with": "motion of the slab's own bonds (22%)", "coupling_percent": 7, "modes": 1, "harmonic_per_cm": {"r²SCAN+rVV10": 825, "rev-vdW-DF2": 813, "PBEsol": 811}}, {"assignment": "skeletal bend at Mo on five C and O", "at": "Mo113", "share_percent": 47, "mixed_with": "skeletal bend at C on Mo and O (44%)", "modes": 2, "harmonic_per_cm": {"r²SCAN+rVV10": 624, "rev-vdW-DF2": 601, "PBEsol": 615}, "range_per_cm": [614, 644], "by_field_per_cm": {"normal": 639, "in_plane": 618}, "harmonic_with_D_per_cm": 624}, {"assignment": "skeletal bend at C on Mo and O", "at": "C116 C122 C124", "share_percent": 45, "mixed_with": "skeletal bend at Mo on five C and O (45%)", "modes": 1, "harmonic_per_cm": {"r²SCAN+rVV10": 610, "rev-vdW-DF2": 590, "PBEsol": 601}, "harmonic_with_D_per_cm": 610}, {"assignment": "skeletal bend at C on Mo and O", "at": "C116 C118 C120 C122 C124", "share_percent": 61, "mixed_with": "skeletal bend at Mo on five C and O (37%)", "modes": 3, "harmonic_per_cm": {"r²SCAN+rVV10": 554, "rev-vdW-DF2": 535, "PBEsol": 543}, "range_per_cm": [538, 558], "harmonic_with_D_per_cm": 554, "normal_intensity_km_per_mol": {"r²SCAN+rVV10": 0.1, "rev-vdW-DF2": 0.1, "PBEsol": 0.1}}, {"assignment": "Mo–C stretch of C on Mo and O", "at": "C124", "modes": 1, "harmonic_per_cm": {"r²SCAN+rVV10": 485, "rev-vdW-DF2": 476, "PBEsol": 492}, "harmonic_with_D_per_cm": 485, "normal_intensity_km_per_mol": {"r²SCAN+rVV10": 0.2, "rev-vdW-DF2": 0.1, "PBEsol": 0.1}, "bond_Å": {"r²SCAN+rVV10": 1.965, "rev-vdW-DF2": 1.97, "PBEsol": 1.955}, "force_constant_eV_per_Å2": 12.9}, {"assignment": "skeletal bend at C on Mo and O", "at": "C116 C118 C120 C122", "share_percent": 60, "mixed_with": "skeletal bend at Mo on five C and O (37%)", "modes": 1, "harmonic_per_cm": {"r²SCAN+rVV10": 478, "rev-vdW-DF2": 462, "PBEsol": 465}, "harmonic_with_D_per_cm": 478, "normal_intensity_km_per_mol": {"r²SCAN+rVV10": 0.5, "rev-vdW-DF2": 0.5, "PBEsol": 0.2}}, {"assignment": "torsion of OH on Si", "at": "O100", "share_percent": 61, "mixed_with": "Mo–C stretch of C on Mo and O (29%)", "coupling_percent": 6, "modes": 1, "harmonic_per_cm": {"r²SCAN+rVV10": 452, "rev-vdW-DF2": 451, "PBEsol": 504}, "normal_intensity_km_per_mol": {"r²SCAN+rVV10": 0.2, "rev-vdW-DF2": 0.1, "PBEsol": 0.2}}, {"assignment": "Mo–C stretch of C on Mo and O", "at": "C116 C120 C122", "share_percent": 76, "coupling_percent": 9, "modes": 2, "harmonic_per_cm": {"r²SCAN+rVV10": 432, "rev-vdW-DF2": 427, "PBEsol": 446}, "range_per_cm": [418, 432], "harmonic_with_D_per_cm": 438, "normal_intensity_km_per_mol": {"r²SCAN+rVV10": 1.8, "rev-vdW-DF2": 0.7, "PBEsol": 1.0}, "bond_Å": {"r²SCAN+rVV10": 2.031, "rev-vdW-DF2": 2.035, "PBEsol": 2.02}, "force_constant_eV_per_Å2": 5.1}, {"assignment": "antisymmetric Mo–C stretch of C on Mo and O", "at": "C116 C118 C122", "share_percent": 46, "mixed_with": "skeletal bend at C on Mo and O (29%); skeletal bend at Mo on five C and O (16%)", "coupling_percent": 14, "modes": 3, "harmonic_per_cm": {"r²SCAN+rVV10": 372, "rev-vdW-DF2": 367, "PBEsol": 384}, "range_per_cm": [366, 394], "harmonic_with_D_per_cm": 374, "bond_Å": {"r²SCAN+rVV10": 2.052, "rev-vdW-DF2": 2.055, "PBEsol": 2.038}, "force_constant_eV_per_Å2": 3.9}, {"assignment": "skeletal bend at C on Mo and O", "at": "C116 C118 C120 C122", "share_percent": 56, "mixed_with": "skeletal bend at Mo on five C and O (27%); torsion of OH on Si (16%)", "coupling_percent": 8, "modes": 1, "harmonic_per_cm": {"r²SCAN+rVV10": 332, "rev-vdW-DF2": 317, "PBEsol": 336}, "harmonic_with_D_per_cm": 335}], "strongest_left_out_for_their_coupling": ["torsion of OH on Si", "skeletal bend at C on Mo and O", "bend of OH on Mo and Si", "Mo–C stretch of C on Mo and O", "skeletal bend at Mo on five C and O"], "agreement": "rev-vdW-DF2's wavenumbers lie a mean 2.7% below r²SCAN+rVV10's, and it agrees on the order of 42 of 42 pairs of bands 20 to 200 cm⁻¹ apart. PBEsol's wavenumbers lie a mean 0.7% below r²SCAN+rVV10's, and it agrees on the order of 40 of 42 pairs of bands 20 to 200 cm⁻¹ apart.", "positions_Å": "Si74 1.25 10.62 11.09; Si76 -2.55 13.84 11.09; Si82 1.33 15.48 11.54; Si83 -4.09 9.12 11.53; O98 1.58 11.21 12.60; O100 -2.44 14.62 12.51; H102 2.52 11.40 12.76; H104 -2.34 14.07 13.30; O106 1.14 14.78 12.99; O107 -4.40 8.48 12.99; H110 1.82 14.90 13.65; H111 -3.68 8.04 13.45; Mo113 0.62 10.71 14.66; C116 1.63 12.35 15.36; O117 2.13 13.30 15.75; C118 2.21 9.44 15.07; O119 3.06 8.73 15.37; C120 -0.98 11.90 14.44; O121 -1.93 12.56 14.43; C122 -0.54 9.16 14.03; O123 -1.28 8.31 13.79; C124 -0.03 10.33 16.47; O125 -0.42 10.11 17.53"}, "difference_spectrum": {"about": "r²SCAN+rVV10's harmonic spectrum of the moving groups alone, after the step less before, for a field along the normal, with Gaussian lines 20 cm⁻¹ wide at half height. These are its largest peaks above 1050 cm⁻¹ that come from the bands given, each as the km/mol of one line of the same height. A band that only shifts makes a loss beside a gain, though one of the two can be too low or too weak to be listed. Gases aren't included. Nor are any groups that were held, whose intensities can change by as much or more, as an adsorbate screens or turns them.", "peaks": [{"per_cm": 3847, "mostly": "O–H stretch of OH on Si"}, {"per_cm": 3807, "mostly": "O–H stretch of weakly hydrogen-bonded OH on Si"}, {"per_cm": 3773, "mostly": "O–H stretch of weakly hydrogen-bonded OH on Si"}, {"per_cm": 3715, "mostly": "O–H stretch of hydrogen-bonded OH on Si"}, {"per_cm": 3693, "mostly": "O–H stretch of weakly hydrogen-bonded OH on Si"}, {"per_cm": 3531, "gain": 1.6, "mostly": "O–H stretch of hydrogen-bonded OH on Mo and Si"}, {"per_cm": 2137, "mostly": "C–O stretch of CO on Mo"}, {"per_cm": 2017, "mostly": "C–O stretch of CO on Mo"}, {"per_cm": 2001, "mostly": "C–O stretch of CO on Mo"}, {"per_cm": 1974, "mostly": "C–O stretch of CO on Mo"}, {"per_cm": 1129, "mostly": "bend of OH on Mo and Si"}], "held_groups": "By PBEsol's forces in fields of ±0.1 V/Å, and with each bond as a local mode, the held bonds' stretches' summed normal intensity goes from 24 to 27 km/mol for 4 O–H."}, "run_times": ["r²SCAN+rVV10 relaxation in VASP, after a rough warm-up in PBEsol, 2 runs (112 to 123 atoms): 509 to 5,319 s each on 32 vCPUs (AMD EPYC).", "r²SCAN+rVV10 force constants and dipole derivatives by finite differences in VASP, after a rough warm-up in PBEsol, 13 runs (112 to 123 atoms): 931 to 11,388 s each on 32 vCPUs (AMD EPYC, Intel Xeon).", "rev-vdW-DF2 relaxation in VASP, after a rough warm-up in PBEsol, 2 runs (112 to 123 atoms): 1,349 to 5,010 s each on 16 vCPUs (AMD EPYC, Intel Xeon).", "rev-vdW-DF2 force constants and dipole derivatives by finite differences in VASP, after a rough warm-up in PBEsol, 11 runs (112 to 123 atoms): 682 to 11,441 s each on 16 vCPUs (AMD EPYC, Intel Xeon).", "PBEsol relaxation in VASP, after a rough warm-up in PBEsol, 2 runs (112 to 123 atoms): 649 to 3,348 s each on 16 vCPUs (AMD EPYC).", "PBEsol force constants and dipole derivatives by finite differences in VASP, after a rough warm-up in PBEsol, 11 runs (112 to 123 atoms): 516 to 5,056 s each on 16 vCPUs (AMD EPYC, Intel Xeon).", "PBEsol Born charges by perturbation theory in VASP, after a rough warm-up in PBEsol, 2 runs (112 to 123 atoms): 1,701 to 1,741 s each on 16 vCPUs (AMD EPYC).", "PBEsol forces in two fields along the normal in VASP, after a rough warm-up in PBEsol, 2 runs (112 to 123 atoms): 276 to 655 s each on 16 vCPUs (AMD EPYC)."]}